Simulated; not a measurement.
{"material": "HfNi₂Si₂ on Si(001)", "family": "metallic compounds on silicon and germanium", "design": {"semiconductor": "Si", "face": "(001)", "contact": "HfNi2Si2"}, "name": "HfNi₂Si₂ on Si(001)", "semiconductor": "Si", "semiconductor_face": "(001)", "contact": "HfNi2Si2", "contact_structure": "relaxed from COD 1539240", "contact_space_group": "I4/mmm", "spin": "none, so any magnetic order is left out", "terminating_element": null, "segregated_element": null, "method": "Periodic cells of alternating semiconductor and contact, each with two interfaces and its own orientation of the contact, which takes the strain. The learned potential PET-MAD chose each cell's endings and arrangement. Our DFT code then relaxed all but the semiconductor's middle in r²SCAN (PAW, 480 eV). A barrier joins r²SCAN's Fermi level to the bulk's HSE06 band edges through the electrostatic potential in that middle, with spin–orbit coupling in the valence edge. It and the interface energy are means of the cell's two interfaces. The interface energy is against the bulk semiconductor and the strained contact, whose strain energy is the learned potential's, at the chemical potentials given, which are in the middle of any range that is left free, and against the pure element for any added atoms. That with no reservoir has each cell at the potentials that favour it least, of those that the two crystals allow. A relaxation has settled once its forces are under 0.12 eV/Å and the next step promises under 0.03 eV, or once they are under 0.35 eV/Å and two steps have gained under 0.03 eV.", "check_against_measurements": {"summary": "This method failed its comparison with measurements on such contacts. Against published barriers of 12 compound contacts on Si and Ge, half of them sputtered nitrides and most with one reading, it was 0.30 eV off (root mean square). The difference between two contacts was 0.36 eV off, which is worse than the 0.26 eV of predicting none, and had the right sign in only 7 of 18 pairs that differ by 0.2 eV or more. Three of the nitrides, including the worst miss, had an amorphous layer at the interface, which the calculation lacks, but it fails without them too. SiGe and interface energies are unchecked. So these values are this method's, and aren't known to be a real contact's.", "properties": {}}, "notes": ["every interface is clean and at 0 K; the search lets the outer 3 to 4 Å of each crystal mix, which for a reactive metal can take up most or all of the contact, as that may be only 11 Å thick", "the search is short and can miss the lowest arrangement, and the barriers have no image lowering or band bending", "the k-mesh is shifted to leave out the zone's centre, so states at a band's very edge aren't sampled; a negative barrier means that the Fermi level lies in the band, and its size is rough", "VASP supplied the band edges' small steps from the k-mesh to the true extrema, and the spin–orbit shift"], "caution": "Some of these results are doubtful; see the notes after them.", "electron_barrier_eV": 0.53, "hole_barrier_eV": 0.59, "hse06_band_gap_eV": 1.12, "interface_energy_J_per_m2": 1.29, "interface_energy_with_no_reservoir_J_per_m2": 1.74, "values_are": "means over the cells", "cells_without_a_result": 0, "barrier_standard_error_eV": 0.07, "barrier_standard_error_is": "from the 0.14 eV by which such a contact's cells usually scatter", "chemical_potentials_against_the_elements_eV": {"Si": 0.0, "Hf": -1.94, "Ni": -0.97}, "cells": [{"contact_face": "(112)", "contact_strains_percent": [3.3, -0.8], "area_angstrom2": 59.2, "formula": "Hf12Ni24Si86", "electron_barrier_eV": 0.48, "hole_barrier_eV": 0.64, "interface_energy_J_per_m2": 1.22, "k_mesh": [4, 4, 1], "largest_force_eV_per_angstrom": 0.105, "relaxation_settled": true, "thickest_mixed_layer_angstrom": 0.0, "contact_atoms": 58, "contact_atoms_over_3.6_angstrom_from_the_semiconductors": 36, "structure_from_the_learned_potential": {"lattice_angstrom": [[7.693, 0.0, 0.0], [0.0, 7.693, 0.0], [1.923, 2.932, 34.873]], "species": ["Si", "Si", "Ni", "Ni", "Ni", "Ni", "Hf", "Hf", "Si", "Si", "Si", "Si", "Hf", "Hf", "Ni", "Ni", "Ni", "Ni", "Si", "Si", "Si", "Si", "Si", "Si", "Si", "Si", "Si", "Si", "Si", "Si", "Si", "Si", "Si", "Si", "Si", "Si", "Si", "Si", "Si", "Si", "Si", "Si", "Si", "Si", "Si", "Si", "Si", "Si", "Si", "Si", "Si", "Si", "Si", "Si", "Si", "Si", "Si", "Si", "Si", "Si", "Si", "Si", "Si", "Si", "Si", "Si", "Si", "Si", "Si", "Si", "Si", "Si", "Si", "Si", "Si", "Si", "Si", "Si", "Si", "Si", "Si", "Si", "Si", "Si", "Ni", "Ni", "Hf", "Hf", "Ni", "Ni", "Si", "Si", "Si", "Si", "Hf", "Hf", "Ni", "Ni", "Ni", "Ni", "Si", "Si", "Si", "Si", "Hf", "Hf", "Ni", "Ni", "Ni", "Ni", "Si", "Si", "Si", "Si", "Hf", "Hf", "Ni", "Ni", "Ni", "Ni", "Si", "Si"], "cartesian_positions_angstrom": [[5.368, 6.998, -14.272], [1.522, 3.151, -14.272], [5.139, 4.828, -13.644], [1.293, 0.982, -13.644], [7.053, 2.92, -13.631], [3.206, 6.766, -13.631], [0.302, 5.771, -13.654], [4.149, 1.925, -13.654], [2.917, 4.6, -13.132], [6.763, 0.754, -13.132], [6.427, 4.137, -11.83], [2.581, 0.291, -11.83], [5.203, 6.759, -11.569], [1.356, 2.913, -11.569], [4.2, 3.838, -11.497], [0.354, 7.684, -11.497], [6.095, 1.944, -11.256], [2.248, 5.791, -11.256], [3.889, 1.846, -10.521], [0.042, 5.693, -10.521], [0.047, 1.339, -9.797], [3.894, 5.185, -9.797], [5.926, 5.849, -8.853], [2.08, 2.002, -8.853], [1.85, 5.743, -8.851], [5.696, 1.897, -8.851], [5.779, 3.868, -7.548], [1.932, 0.021, -7.548], [1.918, 3.864, -7.441], [5.764, 7.711, -7.441], [3.87, 3.863, -6.13], [3.826, -0.016, -6.119], [-0.02, 3.83, -6.119], [0.024, 0.017, -6.13], [3.846, 5.77, -4.76], [3.846, 1.923, -4.76], [0.0, 5.77, -4.76], [0.0, 1.923, -4.76], [5.77, 1.923, -3.4], [5.77, 5.77, -3.4], [1.923, 1.923, -3.4], [1.923, 5.77, -3.4], [5.77, 3.846, -2.04], [5.77, 7.693, -2.04], [1.923, 3.846, -2.04], [1.923, 7.693, -2.04], [0.0, 0.0, -0.68], [0.0, 3.846, -0.68], [3.846, 0.0, -0.68], [3.846, 3.846, -0.68], [0.0, 1.923, 0.68], [0.0, 5.77, 0.68], [3.846, 1.923, 0.68], [3.846, 5.77, 0.68], [1.923, 5.77, 2.04], [1.923, 1.923, 2.04], [5.77, 5.77, 2.04], [5.77, 1.923, 2.04], [1.923, 7.693, 3.4], [1.923, 3.846, 3.4], [5.77, 7.693, 3.4], [5.77, 3.846, 3.4], [3.846, 3.846, 4.76], [3.846, 0.0, 4.76], [0.0, 3.846, 4.76], [0.0, 0.0, 4.76], [3.818, 5.771, 6.104], [3.869, 1.92, 6.147], [7.714, 5.766, 6.148], [7.662, 1.925, 6.104], [1.888, 1.914, 7.427], [5.734, 5.761, 7.428], [5.801, 1.931, 7.55], [1.956, 5.777, 7.549], [1.967, 3.778, 8.82], [5.814, 7.624, 8.82], [5.769, 3.917, 8.888], [1.922, 0.07, 8.887], [3.907, 0.152, 10.194], [0.061, 3.998, 10.194], [3.866, 3.434, 10.223], [0.02, 7.28, 10.223], [6.982, 1.962, 11.388], [3.135, 5.809, 11.388], [4.649, 1.761, 11.762], [0.802, 5.607, 11.762], [1.904, 0.745, 12.194], [5.75, 4.592, 12.194], [2.937, 3.732, 12.214], [6.784, 7.578, 12.214], [0.76, 3.383, 12.607], [4.606, 7.229, 12.607], [0.382, 6.776, 13.805], [4.228, 2.93, 13.805], [6.822, 1.796, 14.324], [2.975, 5.642, 14.324], [0.082, 4.643, 14.32], [3.929, 0.797, 14.32], [2.032, 2.732, 14.358], [5.878, 6.578, 14.358], [5.601, 4.403, 14.925], [1.755, 0.556, 14.925], [1.373, 4.026, 16.074], [5.219, 0.179, 16.074], [4.01, 2.798, 16.642], [0.163, 6.645, 16.642], [1.13, 1.857, 16.638], [4.976, 5.703, 16.638], [6.904, 3.766, 16.638], [3.058, 7.612, 16.638], [2.804, 5.44, 17.174], [6.65, 1.594, 17.174], [6.255, 5.048, 18.374], [2.408, 1.202, 18.374], [1.2, 3.849, 18.911], [5.047, 7.696, 18.911], [5.991, 2.876, 18.901], [2.144, 6.723, 18.901], [4.083, 4.778, 18.908], [0.236, 0.932, 18.908], [7.677, 6.462, 19.489], [3.831, 2.616, 19.489]]}, "structure_relaxed_in_r2scan": {"lattice_angstrom": [[7.693, 0.0, 0.0], [0.0, 7.693, 0.0], [1.906, 2.9, 34.929]], "species": ["Si", "Si", "Ni", "Ni", "Ni", "Ni", "Hf", "Hf", "Si", "Si", "Si", "Si", "Hf", "Hf", "Ni", "Ni", "Ni", "Ni", "Si", "Si", "Si", "Si", "Si", "Si", "Si", "Si", "Si", "Si", "Si", "Si", "Si", "Si", "Si", "Si", "Si", "Si", "Si", "Si", "Si", "Si", "Si", "Si", "Si", "Si", "Si", "Si", "Si", "Si", "Si", "Si", "Si", "Si", "Si", "Si", "Si", "Si", "Si", "Si", "Si", "Si", "Si", "Si", "Si", "Si", "Si", "Si", "Si", "Si", "Si", "Si", "Si", "Si", "Si", "Si", "Si", "Si", "Si", "Si", "Si", "Si", "Si", "Si", "Si", "Si", "Ni", "Ni", "Hf", "Hf", "Ni", "Ni", "Si", "Si", "Si", "Si", "Hf", "Hf", "Ni", "Ni", "Ni", "Ni", "Si", "Si", "Si", "Si", "Hf", "Hf", "Ni", "Ni", "Ni", "Ni", "Si", "Si", "Si", "Si", "Hf", "Hf", "Ni", "Ni", "Ni", "Ni", "Si", "Si"], "cartesian_positions_angstrom": [[5.385, 7.024, -14.324], [1.538, 3.177, -14.324], [5.148, 4.844, -13.674], [1.301, 0.997, -13.674], [7.079, 2.96, -13.676], [3.232, 6.806, -13.676], [0.322, 5.817, -13.685], [4.169, 1.97, -13.685], [2.924, 4.636, -13.151], [6.77, 0.79, -13.151], [6.421, 4.096, -11.849], [2.575, 0.249, -11.849], [5.199, 6.724, -11.62], [1.352, 2.878, -11.62], [4.192, 3.853, -11.513], [0.345, 7.7, -11.513], [6.044, 1.901, -11.251], [2.198, 5.747, -11.251], [3.848, 1.825, -10.588], [0.002, 5.672, -10.588], [0.032, 1.376, -9.819], [3.878, 5.223, -9.819], [5.929, 5.844, -8.856], [2.083, 1.998, -8.856], [1.834, 5.722, -8.85], [5.681, 1.876, -8.85], [5.776, 3.853, -7.55], [1.929, 0.007, -7.55], [1.91, 3.858, -7.434], [5.756, 7.705, -7.434], [3.867, 3.867, -6.131], [3.82, -0.02, -6.117], [-0.026, 3.826, -6.117], [0.02, 0.02, -6.131], [3.846, 5.77, -4.76], [3.846, 1.923, -4.76], [0.0, 5.77, -4.76], [0.0, 1.923, -4.76], [5.77, 1.923, -3.4], [5.77, 5.77, -3.4], [1.923, 1.923, -3.4], [1.923, 5.77, -3.4], [5.77, 3.846, -2.04], [5.77, 7.693, -2.04], [1.923, 3.846, -2.04], [1.923, 7.693, -2.04], [0.0, 0.0, -0.68], [0.0, 3.846, -0.68], [3.846, 0.0, -0.68], [3.846, 3.846, -0.68], [0.0, 1.923, 0.68], [0.0, 5.77, 0.68], [3.846, 1.923, 0.68], [3.846, 5.77, 0.68], [1.923, 5.77, 2.04], [1.923, 1.923, 2.04], [5.77, 5.77, 2.04], [5.77, 1.923, 2.04], [1.923, 7.693, 3.4], [1.923, 3.846, 3.4], [5.77, 7.693, 3.4], [5.77, 3.846, 3.4], [3.846, 3.846, 4.76], [3.846, 0.0, 4.76], [0.0, 3.846, 4.76], [0.0, 0.0, 4.76], [3.815, 5.771, 6.102], [3.87, 1.921, 6.144], [7.716, 5.767, 6.144], [7.662, 1.924, 6.102], [1.889, 1.906, 7.423], [5.736, 5.753, 7.423], [5.799, 1.926, 7.549], [1.953, 5.772, 7.55], [1.975, 3.768, 8.818], [5.821, 7.615, 8.818], [5.771, 3.917, 8.892], [1.925, 0.071, 8.892], [3.923, 0.119, 10.21], [0.077, 3.966, 10.21], [3.869, 3.406, 10.228], [0.023, 7.252, 10.228], [6.964, 1.979, 11.434], [3.118, 5.825, 11.434], [4.615, 1.756, 11.754], [0.768, 5.603, 11.754], [1.901, 0.77, 12.191], [5.748, 4.616, 12.191], [2.954, 3.737, 12.205], [6.8, 7.583, 12.205], [0.766, 3.4, 12.609], [4.612, 7.246, 12.609], [0.383, 6.79, 13.805], [4.23, 2.943, 13.805], [6.817, 1.821, 14.323], [2.97, 5.668, 14.323], [0.096, 4.661, 14.324], [3.942, 0.814, 14.324], [2.032, 2.734, 14.35], [5.878, 6.58, 14.35], [5.617, 4.412, 14.925], [1.77, 0.565, 14.925], [1.378, 4.025, 16.072], [5.224, 0.178, 16.072], [4.018, 2.799, 16.642], [0.172, 6.645, 16.642], [1.132, 1.855, 16.648], [4.979, 5.702, 16.648], [6.912, 3.772, 16.644], [3.065, 7.619, 16.644], [2.809, 5.442, 17.182], [6.656, 1.596, 17.182], [6.255, 5.046, 18.385], [2.409, 1.2, 18.385], [1.197, 3.854, 18.929], [5.043, 7.7, 18.929], [5.988, 2.872, 18.903], [2.141, 6.719, 18.903], [4.085, 4.771, 18.92], [0.238, 0.925, 18.92], [7.679, 6.457, 19.5], [3.833, 2.61, 19.5]]}}, {"contact_face": "(001)", "contact_strains_percent": [3.3, 3.3], "area_angstrom2": 59.2, "formula": "Hf12Ni21Si88", "electron_barrier_eV": 0.55, "hole_barrier_eV": 0.57, "interface_energy_J_per_m2": 1.1, "rough_electron_barriers_at_the_semiconductors_upper_and_lower_faces_from_the_field_in_its_middle_eV": [0.7, 0.41], "k_mesh": [4, 4, 1], "largest_force_eV_per_angstrom": 0.074, "relaxation_settled": true, "thickest_mixed_layer_angstrom": 0.0, "contact_atoms": 53, "contact_atoms_over_3.6_angstrom_from_the_semiconductors": 32, "structure_from_the_learned_potential": {"lattice_angstrom": [[7.693, 0.0, 0.0], [0.0, 7.693, 0.0], [1.921, 2.561, 35.303]], "species": ["Ni", "Ni", "Ni", "Ni", "Ni", "Ni", "Ni", "Ni", "Si", "Si", "Si", "Si", "Hf", "Hf", "Hf", "Hf", "Si", "Si", "Si", "Si", "Si", "Si", "Si", "Si", "Si", "Si", "Si", "Si", "Si", "Si", "Si", "Si", "Si", "Si", "Si", "Si", "Si", "Si", "Si", "Si", "Si", "Si", "Si", "Si", "Si", "Si", "Si", "Si", "Si", "Si", "Si", "Si", "Si", "Si", "Si", "Si", "Si", "Si", "Si", "Si", "Si", "Si", "Si", "Si", "Si", "Si", "Si", "Si", "Si", "Si", "Si", "Si", "Si", "Si", "Si", "Si", "Si", "Si", "Si", "Si", "Si", "Si", "Si", "Si", "Ni", "Ni", "Ni", "Ni", "Ni", "Si", "Si", "Si", "Si", "Hf", "Hf", "Hf", "Hf", "Si", "Si", "Si", "Si", "Ni", "Ni", "Ni", "Ni", "Ni", "Ni", "Ni", "Ni", "Si", "Si", "Si", "Si", "Hf", "Hf", "Hf", "Hf", "Si", "Si", "Si", "Si"], "cartesian_positions_angstrom": [[3.842, 3.186, -13.665], [3.842, 7.033, -13.668], [7.688, 7.033, -13.668], [7.688, 3.186, -13.667], [5.767, 1.274, -13.648], [1.92, 1.274, -13.648], [5.767, 5.122, -13.648], [1.92, 5.122, -13.648], [7.69, 1.258, -12.469], [3.844, 1.258, -12.47], [3.844, 5.105, -12.47], [7.69, 5.105, -12.469], [1.918, 3.138, -11.508], [5.765, 3.138, -11.508], [1.919, 6.985, -11.508], [5.765, 6.985, -11.508], [7.697, 5.154, -10.164], [3.85, 5.153, -10.164], [7.697, 1.307, -10.164], [3.85, 1.307, -10.164], [5.774, 1.924, -8.886], [1.927, 1.924, -8.887], [5.774, 5.77, -8.886], [1.928, 5.77, -8.886], [5.772, 3.853, -7.479], [5.773, 0.007, -7.48], [1.925, 3.853, -7.479], [1.926, 0.007, -7.48], [3.848, 3.846, -6.121], [3.849, -0.0, -6.121], [0.002, 3.846, -6.121], [0.003, -0.0, -6.121], [3.846, 5.77, -4.76], [3.846, 1.923, -4.76], [0.0, 5.77, -4.76], [0.0, 1.923, -4.76], [5.77, 1.923, -3.4], [5.77, 5.77, -3.4], [1.923, 1.923, -3.4], [1.923, 5.77, -3.4], [5.77, 3.846, -2.04], [5.77, 7.693, -2.04], [1.923, 3.846, -2.04], [1.923, 7.693, -2.04], [0.0, 0.0, -0.68], [0.0, 3.846, -0.68], [3.846, 0.0, -0.68], [3.846, 3.846, -0.68], [0.0, 1.923, 0.68], [0.0, 5.77, 0.68], [3.846, 1.923, 0.68], [3.846, 5.77, 0.68], [1.923, 5.77, 2.04], [1.923, 1.923, 2.04], [5.77, 5.77, 2.04], [5.77, 1.923, 2.04], [1.923, 7.693, 3.4], [1.923, 3.846, 3.4], [5.77, 7.693, 3.4], [5.77, 3.846, 3.4], [3.846, 3.846, 4.76], [3.846, 0.0, 4.76], [0.0, 3.846, 4.76], [0.0, 0.0, 4.76], [3.822, 5.769, 6.121], [3.863, 1.923, 6.13], [7.713, 5.769, 6.12], [7.673, 1.922, 6.13], [5.768, 5.766, 7.434], [1.921, 1.92, 7.45], [1.921, 5.766, 7.532], [5.768, 1.918, 7.545], [5.767, 7.621, 8.868], [1.921, 0.047, 8.866], [1.92, 3.79, 8.867], [5.766, 3.908, 8.867], [-0.0, 3.859, 10.222], [3.84, 7.664, 10.222], [0.0, 7.666, 10.222], [3.84, 3.862, 10.223], [4.564, 1.913, 11.573], [6.974, 1.913, 11.574], [0.72, 5.76, 11.641], [3.118, 5.76, 11.646], [3.809, 0.043, 12.491], [3.809, 3.782, 12.49], [0.027, 3.785, 12.491], [0.03, 0.04, 12.492], [1.915, 1.913, 12.636], [5.765, 7.654, 13.46], [5.764, 3.862, 13.464], [1.918, 4.003, 13.534], [1.92, 7.515, 13.538], [7.66, 1.912, 14.67], [7.644, 5.755, 14.667], [3.865, 1.91, 14.671], [3.884, 5.755, 14.667], [1.917, 3.854, 15.834], [1.916, 7.658, 15.837], [5.763, 3.823, 15.779], [5.762, 7.688, 15.776], [7.67, 3.837, 16.979], [7.668, 7.679, 16.979], [3.857, 3.837, 16.98], [3.857, 7.679, 16.98], [1.918, 5.756, 17.027], [1.917, 1.91, 16.98], [5.764, 5.757, 16.988], [5.764, 1.909, 17.006], [7.679, 5.758, 18.163], [7.692, 1.911, 18.157], [3.85, 5.758, 18.164], [3.837, 1.911, 18.157], [5.764, 7.681, 19.318], [5.764, 3.833, 19.317], [1.918, 7.682, 19.312], [1.918, 3.832, 19.312], [7.685, 5.759, 20.461], [7.687, 1.912, 20.457], [3.84, 5.759, 20.462], [3.838, 1.912, 20.457]]}, "structure_relaxed_in_r2scan": {"lattice_angstrom": [[7.693, 0.0, 0.0], [0.0, 7.693, 0.0], [1.918, 2.631, 35.384]], "species": ["Ni", "Ni", "Ni", "Ni", "Ni", "Ni", "Ni", "Ni", "Si", "Si", "Si", "Si", "Hf", "Hf", "Hf", "Hf", "Si", "Si", "Si", "Si", "Si", "Si", "Si", "Si", "Si", "Si", "Si", "Si", "Si", "Si", "Si", "Si", "Si", "Si", "Si", "Si", "Si", "Si", "Si", "Si", "Si", "Si", "Si", "Si", "Si", "Si", "Si", "Si", "Si", "Si", "Si", "Si", "Si", "Si", "Si", "Si", "Si", "Si", "Si", "Si", "Si", "Si", "Si", "Si", "Si", "Si", "Si", "Si", "Si", "Si", "Si", "Si", "Si", "Si", "Si", "Si", "Si", "Si", "Si", "Si", "Si", "Si", "Si", "Si", "Ni", "Ni", "Ni", "Ni", "Ni", "Si", "Si", "Si", "Si", "Hf", "Hf", "Hf", "Hf", "Si", "Si", "Si", "Si", "Ni", "Ni", "Ni", "Ni", "Ni", "Ni", "Ni", "Ni", "Si", "Si", "Si", "Si", "Hf", "Hf", "Hf", "Hf", "Si", "Si", "Si", "Si"], "cartesian_positions_angstrom": [[3.845, 3.138, -13.728], [3.845, 6.986, -13.748], [7.692, 6.984, -13.736], [7.692, 3.138, -13.746], [5.767, 1.213, -13.723], [1.923, 1.213, -13.723], [5.768, 5.062, -13.72], [1.922, 5.062, -13.721], [7.691, 1.206, -12.516], [3.845, 1.204, -12.514], [3.845, 5.054, -12.513], [7.691, 5.05, -12.515], [1.922, 3.05, -11.551], [5.768, 3.05, -11.551], [1.923, 6.896, -11.553], [5.768, 6.896, -11.553], [7.693, 5.062, -10.207], [3.846, 5.06, -10.205], [7.693, 1.214, -10.207], [3.846, 1.213, -10.205], [5.771, 1.938, -8.903], [1.923, 1.939, -8.903], [5.77, 5.784, -8.902], [1.925, 5.784, -8.902], [5.771, 3.869, -7.477], [5.771, 0.023, -7.477], [1.925, 3.869, -7.477], [1.924, 0.023, -7.477], [3.848, 3.856, -6.113], [3.848, 0.009, -6.114], [0.001, 3.856, -6.113], [0.001, 0.009, -6.114], [3.846, 5.77, -4.76], [3.846, 1.923, -4.76], [0.0, 5.77, -4.76], [0.0, 1.923, -4.76], [5.77, 1.923, -3.4], [5.77, 5.77, -3.4], [1.923, 1.923, -3.4], [1.923, 5.77, -3.4], [5.77, 3.846, -2.04], [5.77, 7.693, -2.04], [1.923, 3.846, -2.04], [1.923, 7.693, -2.04], [0.0, 0.0, -0.68], [0.0, 3.846, -0.68], [3.846, 0.0, -0.68], [3.846, 3.846, -0.68], [0.0, 1.923, 0.68], [0.0, 5.77, 0.68], [3.846, 1.923, 0.68], [3.846, 5.77, 0.68], [1.923, 5.77, 2.04], [1.923, 1.923, 2.04], [5.77, 5.77, 2.04], [5.77, 1.923, 2.04], [1.923, 7.693, 3.4], [1.923, 3.846, 3.4], [5.77, 7.693, 3.4], [5.77, 3.846, 3.4], [3.846, 3.846, 4.76], [3.846, 0.0, 4.76], [0.0, 3.846, 4.76], [0.0, 0.0, 4.76], [3.823, 5.769, 6.123], [3.865, 1.922, 6.13], [7.713, 5.769, 6.123], [7.67, 1.922, 6.13], [5.768, 5.766, 7.441], [1.921, 1.92, 7.453], [1.921, 5.767, 7.53], [5.768, 1.919, 7.542], [5.766, 7.628, 8.868], [1.92, 0.043, 8.866], [1.92, 3.795, 8.866], [5.766, 3.901, 8.866], [-0.003, 3.862, 10.216], [3.84, 7.659, 10.218], [-0.001, 7.66, 10.217], [3.842, 3.863, 10.216], [4.57, 1.913, 11.58], [6.962, 1.913, 11.58], [0.736, 5.76, 11.635], [3.102, 5.76, 11.636], [3.802, 0.037, 12.487], [3.802, 3.79, 12.484], [0.034, 3.79, 12.485], [0.033, 0.036, 12.487], [1.918, 1.912, 12.531], [5.764, 7.578, 13.445], [5.764, 3.943, 13.442], [1.918, 3.912, 13.564], [1.918, 7.603, 13.562], [7.654, 1.914, 14.67], [7.69, 5.757, 14.656], [3.873, 1.914, 14.669], [3.838, 5.757, 14.657], [1.917, 3.853, 15.85], [1.917, 7.661, 15.85], [5.763, 3.817, 15.766], [5.763, 7.702, 15.767], [7.665, 3.845, 16.976], [7.665, 7.69, 16.975], [3.862, 3.845, 16.976], [3.862, 7.69, 16.975], [1.917, 5.758, 17.059], [1.917, 1.911, 17.005], [5.763, 5.759, 16.994], [5.763, 1.916, 17.039], [7.671, 5.769, 18.171], [7.691, 1.921, 18.164], [3.855, 5.769, 18.171], [3.836, 1.921, 18.164], [5.764, 7.69, 19.304], [5.763, 3.839, 19.31], [1.917, 7.682, 19.296], [1.917, 3.847, 19.297], [7.68, 5.767, 20.477], [7.692, 1.919, 20.472], [3.846, 5.767, 20.477], [3.834, 1.92, 20.472]]}}, {"contact_face": "(110)", "contact_strains_percent": [1.1, -3.7], "area_angstrom2": 74.0, "formula": "Hf15Ni28Si120", "electron_barrier_eV": 0.54, "hole_barrier_eV": 0.58, "interface_energy_J_per_m2": 1.47, "rough_electron_barriers_at_the_semiconductors_upper_and_lower_faces_from_the_field_in_its_middle_eV": [0.44, 0.63], "k_mesh": [6, 2, 1], "largest_force_eV_per_angstrom": 0.088, "relaxation_settled": true, "thickest_mixed_layer_angstrom": 1.6, "contact_atoms": 73, "contact_atoms_over_3.6_angstrom_from_the_semiconductors": 48, "structure_from_the_learned_potential": {"lattice_angstrom": [[3.846, 3.846, 0.0], [-11.539, 7.693, 0.0], [2.605, -0.743, 37.961]], "species": ["Ni", "Ni", "Ni", "Ni", "Ni", "Ni", "Hf", "Hf", "Hf", "Si", "Si", "Si", "Si", "Si", "Si", "Si", "Ni", "Ni", "Ni", "Si", "Si", "Si", "Si", "Si", "Si", "Si", "Si", "Si", "Si", "Si", "Si", "Si", "Si", "Si", "Si", "Si", "Si", "Si", "Si", "Si", "Si", "Si", "Si", "Si", "Si", "Si", "Si", "Si", "Si", "Si", "Si", "Si", "Si", "Si", "Si", "Si", "Si", "Si", "Si", "Si", "Si", "Si", "Si", "Si", "Si", "Si", "Si", "Si", "Si", "Si", "Si", "Si", "Si", "Si", "Si", "Si", "Si", "Si", "Si", "Si", "Si", "Si", "Si", "Si", "Si", "Si", "Si", "Si", "Si", "Si", "Si", "Si", "Si", "Si", "Si", "Si", "Si", "Si", "Si", "Si", "Si", "Si", "Si", "Si", "Si", "Si", "Si", "Si", "Ni", "Si", "Si", "Si", "Si", "Si", "Hf", "Si", "Hf", "Hf", "Ni", "Ni", "Ni", "Ni", "Ni", "Ni", "Hf", "Si", "Hf", "Si", "Si", "Hf", "Si", "Si", "Si", "Ni", "Ni", "Ni", "Ni", "Ni", "Ni", "Si", "Si", "Si", "Hf", "Hf", "Hf", "Si", "Si", "Si", "Ni", "Ni", "Ni", "Ni", "Ni", "Ni", "Si", "Si", "Si", "Hf", "Hf", "Hf", "Si", "Si", "Si"], "cartesian_positions_angstrom": [[-5.103, 8.813, -16.373], [-4.359, 6.306, -16.312], [0.643, 4.759, -16.297], [1.394, 2.31, -16.21], [-3.672, 3.53, -16.214], [-9.526, 7.43, -16.07], [-1.837, 5.626, -15.161], [-6.94, 6.847, -15.106], [3.343, 4.194, -15.04], [-8.411, 9.088, -15.004], [-5.214, 4.711, -14.998], [-0.396, 3.217, -14.983], [-3.63, 7.979, -14.966], [-2.554, 2.159, -14.582], [-6.103, 9.605, -14.477], [1.355, 2.224, -13.727], [-4.236, 6.319, -13.665], [-3.809, 3.73, -13.634], [-9.62, 7.766, -13.406], [-5.812, 7.782, -12.836], [-1.842, 4.414, -12.732], [-1.941, 6.861, -12.737], [1.905, 4.238, -12.713], [-7.93, 7.656, -11.821], [-11.291, 7.751, -11.807], [-3.847, 7.597, -11.538], [0.017, 3.946, -11.389], [-3.834, 3.833, -11.399], [-7.698, 9.613, -10.423], [-7.7, 5.808, -10.327], [0.068, 1.885, -10.255], [-3.917, 5.763, -10.09], [0.03, 5.803, -10.01], [-5.801, 9.598, -8.976], [-9.544, 9.635, -8.919], [-5.864, 5.788, -8.821], [-1.824, 1.912, -8.803], [-1.955, 5.784, -8.759], [-9.602, 7.682, -7.569], [-5.804, 7.731, -7.509], [1.966, 3.82, -7.481], [-1.894, 3.838, -7.445], [-5.81, 3.874, -7.443], [3.887, 3.841, -6.137], [-3.889, 7.698, -6.114], [-7.714, 7.695, -6.14], [0.036, 3.847, -6.112], [-3.85, 3.846, -6.118], [0.0, 1.923, -4.76], [-7.693, 5.77, -4.76], [-7.693, 9.616, -4.76], [0.0, 5.77, -4.76], [-3.846, 5.77, -4.76], [-5.77, 9.616, -3.4], [-1.923, 5.77, -3.4], [-5.77, 5.77, -3.4], [1.923, 1.923, -3.4], [-1.923, 1.923, -3.4], [-9.616, 7.693, -2.04], [-1.923, 7.693, -2.04], [-5.77, 7.693, -2.04], [1.923, 3.846, -2.04], [-1.923, 3.846, -2.04], [-3.846, 7.693, -0.68], [0.0, 3.846, -0.68], [-3.846, 3.846, -0.68], [-7.693, 7.693, -0.68], [3.846, 3.846, -0.68], [-7.693, 5.77, 0.68], [0.0, 5.77, 0.68], [-3.846, 5.77, 0.68], [-7.693, 9.616, 0.68], [0.0, 1.923, 0.68], [-1.923, 5.77, 2.04], [1.923, 1.923, 2.04], [-1.923, 1.923, 2.04], [-5.77, 5.77, 2.04], [-5.77, 9.616, 2.04], [-1.923, 7.693, 3.4], [1.923, 3.846, 3.4], [-1.923, 3.846, 3.4], [-5.77, 7.693, 3.4], [-9.616, 7.693, 3.4], [0.0, 3.846, 4.76], [-7.693, 7.693, 4.76], [3.846, 3.846, 4.76], [-3.846, 3.846, 4.76], [-3.846, 7.693, 4.76], [0.027, 5.766, 6.128], [-7.709, 9.611, 6.158], [-0.041, 1.918, 6.149], [-3.826, 5.771, 6.123], [-7.689, 5.777, 6.07], [-5.791, 5.775, 7.418], [-5.713, 9.642, 7.457], [-1.881, 5.784, 7.478], [-9.675, 9.557, 7.522], [-1.949, 1.906, 7.576], [-5.736, 7.698, 8.727], [-5.765, 3.889, 8.815], [1.902, 3.768, 8.886], [-1.953, 3.903, 8.912], [-9.598, 7.628, 8.972], [-7.562, 8.32, 10.057], [-7.737, 10.692, 10.094], [-3.859, 7.456, 10.117], [-3.932, 4.441, 10.235], [-0.006, 3.609, 10.261], [-1.692, 5.138, 10.959], [0.316, 2.012, 12.035], [-3.97, 8.881, 12.032], [-6.312, 8.282, 12.118], [-1.038, 7.004, 12.16], [-8.896, 10.31, 12.168], [-9.512, 7.397, 12.294], [-2.563, 3.649, 12.369], [-4.306, 6.009, 12.437], [0.772, 4.826, 12.554], [-6.981, 6.617, 13.451], [-0.463, 0.41, 13.519], [-1.804, 5.395, 13.573], [-2.487, 7.986, 13.556], [-7.58, 9.302, 13.636], [-1.021, 2.837, 13.709], [-5.028, 8.62, 14.926], [-8.383, 7.641, 14.895], [-3.729, 3.511, 14.989], [-10.588, 7.07, 14.927], [-5.482, 5.747, 14.918], [1.442, 2.235, 15.01], [-3.275, 6.384, 14.962], [1.901, 5.099, 15.022], [-0.307, 4.501, 15.032], [-7.572, 9.273, 16.221], [-1.137, 2.873, 16.315], [-2.44, 7.995, 16.254], [3.365, 4.132, 16.36], [-1.81, 5.444, 16.34], [-6.931, 6.712, 16.274], [2.527, 2.509, 17.656], [-2.633, 3.83, 17.649], [-3.928, 8.95, 17.593], [0.78, 4.786, 17.667], [-4.377, 6.078, 17.618], [-9.478, 7.347, 17.637], [0.342, 1.903, 17.662], [-4.81, 3.205, 17.643], [-6.107, 8.332, 17.594], [3.354, 4.119, 18.98], [-1.79, 5.441, 18.969], [-6.938, 6.724, 18.894], [-1.146, 2.87, 19.001], [-2.439, 8.037, 18.981], [-7.548, 9.242, 19.04], [1.87, 5.118, 20.29], [-3.294, 6.421, 20.278], [-8.334, 7.618, 20.374], [-3.712, 3.533, 20.272], [-5.004, 8.65, 20.233], [1.407, 2.17, 20.283], [-0.33, 4.445, 20.334], [-5.498, 5.82, 20.307], [-10.553, 7.022, 20.337]]}, "structure_relaxed_in_r2scan": {"lattice_angstrom": [[3.846, 3.846, 0.0], [-11.539, 7.693, 0.0], [2.583, -0.724, 37.965]], "species": ["Ni", "Ni", "Ni", "Ni", "Ni", "Ni", "Hf", "Hf", "Hf", "Si", "Si", "Si", "Si", "Si", "Si", "Si", "Ni", "Ni", "Ni", "Si", "Si", "Si", "Si", "Si", "Si", "Si", "Si", "Si", "Si", "Si", "Si", "Si", "Si", "Si", "Si", "Si", "Si", "Si", "Si", "Si", "Si", "Si", "Si", "Si", "Si", "Si", "Si", "Si", "Si", "Si", "Si", "Si", "Si", "Si", "Si", "Si", "Si", "Si", "Si", "Si", "Si", "Si", "Si", "Si", "Si", "Si", "Si", "Si", "Si", "Si", "Si", "Si", "Si", "Si", "Si", "Si", "Si", "Si", "Si", "Si", "Si", "Si", "Si", "Si", "Si", "Si", "Si", "Si", "Si", "Si", "Si", "Si", "Si", "Si", "Si", "Si", "Si", "Si", "Si", "Si", "Si", "Si", "Si", "Si", "Si", "Si", "Si", "Si", "Ni", "Si", "Si", "Si", "Si", "Si", "Hf", "Si", "Hf", "Hf", "Ni", "Ni", "Ni", "Ni", "Ni", "Ni", "Hf", "Si", "Hf", "Si", "Si", "Hf", "Si", "Si", "Si", "Ni", "Ni", "Ni", "Ni", "Ni", "Ni", "Si", "Si", "Si", "Hf", "Hf", "Hf", "Si", "Si", "Si", "Ni", "Ni", "Ni", "Ni", "Ni", "Ni", "Si", "Si", "Si", "Hf", "Hf", "Hf", "Si", "Si", "Si"], "cartesian_positions_angstrom": [[-5.098, 8.806, -16.375], [-4.349, 6.288, -16.313], [0.674, 4.758, -16.307], [1.421, 2.301, -16.2], [-3.655, 3.494, -16.191], [-9.475, 7.427, -16.07], [-1.837, 5.603, -15.16], [-6.903, 6.838, -15.112], [3.393, 4.183, -15.0], [-8.429, 9.064, -14.968], [-5.163, 4.709, -14.985], [-0.362, 3.222, -14.998], [-3.56, 7.96, -15.032], [-2.504, 2.171, -14.608], [-6.168, 9.627, -14.525], [1.343, 2.219, -13.725], [-4.193, 6.368, -13.655], [-3.801, 3.69, -13.605], [-9.626, 7.751, -13.386], [-5.828, 7.819, -12.856], [-1.862, 4.403, -12.682], [-1.951, 6.828, -12.72], [1.884, 4.249, -12.716], [-7.932, 7.658, -11.807], [-11.305, 7.754, -11.803], [-3.88, 7.6, -11.533], [0.01, 3.928, -11.373], [-3.862, 3.836, -11.37], [-7.71, 9.615, -10.416], [-7.691, 5.806, -10.324], [0.061, 1.871, -10.244], [-3.923, 5.77, -10.078], [0.008, 5.798, -10.002], [-5.8, 9.596, -8.978], [-9.55, 9.638, -8.907], [-5.869, 5.783, -8.809], [-1.836, 1.908, -8.799], [-1.967, 5.78, -8.746], [-9.602, 7.679, -7.568], [-5.807, 7.732, -7.506], [1.957, 3.821, -7.475], [-1.9, 3.834, -7.443], [-5.812, 3.871, -7.437], [3.884, 3.842, -6.137], [-3.892, 7.699, -6.112], [-7.716, 7.695, -6.138], [0.03, 3.847, -6.109], [-3.852, 3.844, -6.117], [0.0, 1.923, -4.76], [-7.693, 5.77, -4.76], [-7.693, 9.616, -4.76], [0.0, 5.77, -4.76], [-3.846, 5.77, -4.76], [-5.77, 9.616, -3.4], [-1.923, 5.77, -3.4], [-5.77, 5.77, -3.4], [1.923, 1.923, -3.4], [-1.923, 1.923, -3.4], [-9.616, 7.693, -2.04], [-1.923, 7.693, -2.04], [-5.77, 7.693, -2.04], [1.923, 3.846, -2.04], [-1.923, 3.846, -2.04], [-3.846, 7.693, -0.68], [0.0, 3.846, -0.68], [-3.846, 3.846, -0.68], [-7.693, 7.693, -0.68], [3.846, 3.846, -0.68], [-7.693, 5.77, 0.68], [0.0, 5.77, 0.68], [-3.846, 5.77, 0.68], [-7.693, 9.616, 0.68], [0.0, 1.923, 0.68], [-1.923, 5.77, 2.04], [1.923, 1.923, 2.04], [-1.923, 1.923, 2.04], [-5.77, 5.77, 2.04], [-5.77, 9.616, 2.04], [-1.923, 7.693, 3.4], [1.923, 3.846, 3.4], [-1.923, 3.846, 3.4], [-5.77, 7.693, 3.4], [-9.616, 7.693, 3.4], [0.0, 3.846, 4.76], [-7.693, 7.693, 4.76], [3.846, 3.846, 4.76], [-3.846, 3.846, 4.76], [-3.846, 7.693, 4.76], [0.03, 5.765, 6.117], [-7.7, 9.609, 6.158], [-0.034, 1.914, 6.146], [-3.82, 5.771, 6.12], [-7.686, 5.78, 6.073], [-5.779, 5.761, 7.414], [-5.714, 9.633, 7.469], [-1.87, 5.779, 7.47], [-9.663, 9.554, 7.521], [-1.946, 1.907, 7.564], [-5.705, 7.679, 8.73], [-5.746, 3.877, 8.812], [1.902, 3.776, 8.869], [-1.921, 3.887, 8.892], [-9.591, 7.63, 8.975], [-7.544, 8.325, 10.032], [-7.742, 10.676, 10.062], [-3.83, 7.491, 10.137], [-3.917, 4.38, 10.259], [0.011, 3.62, 10.268], [-1.733, 5.111, 10.939], [0.343, 2.01, 12.002], [-3.985, 8.9, 12.027], [-6.344, 8.296, 12.126], [-1.067, 7.001, 12.169], [-8.871, 10.324, 12.163], [-9.495, 7.411, 12.293], [-2.614, 3.676, 12.384], [-4.335, 6.003, 12.441], [0.762, 4.842, 12.547], [-6.995, 6.616, 13.458], [-0.452, 0.434, 13.506], [-1.812, 5.395, 13.559], [-2.52, 7.988, 13.551], [-7.586, 9.317, 13.648], [-1.021, 2.844, 13.653], [-5.044, 8.615, 14.889], [-8.387, 7.656, 14.908], [-3.751, 3.517, 14.942], [-10.594, 7.087, 14.931], [-5.5, 5.741, 14.921], [1.438, 2.262, 14.96], [-3.282, 6.377, 14.952], [1.898, 5.118, 15.0], [-0.318, 4.502, 15.015], [-7.574, 9.289, 16.216], [-1.144, 2.877, 16.302], [-2.456, 7.99, 16.257], [3.351, 4.151, 16.351], [-1.818, 5.438, 16.332], [-6.943, 6.714, 16.276], [2.526, 2.523, 17.648], [-2.629, 3.832, 17.643], [-3.933, 8.951, 17.597], [0.769, 4.791, 17.669], [-4.38, 6.081, 17.61], [-9.482, 7.352, 17.642], [0.331, 1.91, 17.658], [-4.819, 3.202, 17.628], [-6.122, 8.337, 17.596], [3.354, 4.121, 18.983], [-1.795, 5.443, 18.964], [-6.946, 6.728, 18.884], [-1.158, 2.865, 18.996], [-2.44, 8.04, 18.977], [-7.554, 9.258, 19.039], [1.862, 5.123, 20.295], [-3.288, 6.422, 20.273], [-8.325, 7.636, 20.386], [-3.715, 3.536, 20.289], [-4.992, 8.649, 20.26], [1.398, 2.166, 20.298], [-0.348, 4.432, 20.336], [-5.507, 5.826, 20.302], [-10.55, 7.017, 20.349]]}}, {"contact_face": "(101)", "contact_strains_percent": [5.4, -2.6], "area_angstrom2": 59.2, "formula": "Hf9Ni27Si88", "electron_barrier_eV": 0.57, "hole_barrier_eV": 0.55, "interface_energy_J_per_m2": 1.36, "k_mesh": [4, 4, 1], "largest_force_eV_per_angstrom": 0.092, "relaxation_settled": true, "thickest_mixed_layer_angstrom": 0.0, "contact_atoms": 60, "contact_atoms_over_3.6_angstrom_from_the_semiconductors": 39, "structure_from_the_learned_potential": {"lattice_angstrom": [[7.693, 0.0, 0.0], [0.0, 7.693, 0.0], [-0.351, -0.322, 35.26]], "species": ["Hf", "Hf", "Hf", "Ni", "Ni", "Ni", "Si", "Si", "Si", "Si", "Si", "Si", "Ni", "Ni", "Ni", "Ni", "Ni", "Si", "Si", "Si", "Si", "Si", "Si", "Si", "Si", "Si", "Si", "Si", "Si", "Si", "Si", "Si", "Si", "Si", "Si", "Si", "Si", "Si", "Si", "Si", "Si", "Si", "Si", "Si", "Si", "Si", "Si", "Si", "Si", "Si", "Si", "Si", "Si", "Si", "Si", "Si", "Si", "Si", "Si", "Si", "Si", "Si", "Si", "Si", "Si", "Si", "Si", "Si", "Si", "Si", "Si", "Si", "Si", "Si", "Si", "Si", "Si", "Si", "Si", "Si", "Si", "Ni", "Ni", "Ni", "Ni", "Si", "Si", "Si", "Si", "Si", "Si", "Ni", "Ni", "Ni", "Hf", "Hf", "Hf", "Ni", "Ni", "Ni", "Si", "Si", "Si", "Si", "Si", "Si", "Ni", "Ni", "Ni", "Hf", "Hf", "Hf", "Ni", "Ni", "Ni", "Si", "Si", "Si", "Si", "Si", "Si", "Ni", "Ni", "Ni"], "cartesian_positions_angstrom": [[2.402, 2.725, -14.254], [5.004, 0.211, -14.287], [-0.173, 5.299, -14.165], [2.807, 5.707, -13.336], [5.38, 3.169, -13.368], [0.195, 0.56, -13.258], [-0.2, 2.727, -12.79], [5.053, 5.357, -12.825], [2.377, 0.186, -12.831], [1.442, 4.324, -12.102], [4.021, 1.755, -12.242], [6.567, 7.029, -11.852], [3.612, 3.933, -11.783], [4.295, 7.195, -11.671], [6.07, 1.557, -11.331], [1.798, 2.088, -11.446], [0.989, 6.426, -11.664], [-0.02, 2.838, -10.209], [3.858, 5.504, -10.144], [7.65, 5.267, -10.033], [3.864, 2.69, -9.985], [5.823, 1.927, -8.933], [1.867, 2.004, -8.936], [1.916, 5.79, -8.832], [5.736, 5.683, -8.759], [5.766, 7.695, -7.541], [1.894, 0.06, -7.555], [5.803, 3.787, -7.411], [1.932, 3.869, -7.456], [3.856, 3.828, -6.1], [3.831, 0.021, -6.164], [0.028, 3.837, -6.085], [-0.01, 0.014, -6.15], [3.846, 5.77, -4.76], [3.846, 1.923, -4.76], [0.0, 5.77, -4.76], [0.0, 1.923, -4.76], [5.77, 1.923, -3.4], [5.77, 5.77, -3.4], [1.923, 1.923, -3.4], [1.923, 5.77, -3.4], [5.77, 3.846, -2.04], [5.77, 7.693, -2.04], [1.923, 3.846, -2.04], [1.923, 7.693, -2.04], [0.0, 0.0, -0.68], [0.0, 3.846, -0.68], [3.846, 0.0, -0.68], [3.846, 3.846, -0.68], [0.0, 1.923, 0.68], [0.0, 5.77, 0.68], [3.846, 1.923, 0.68], [3.846, 5.77, 0.68], [1.923, 5.77, 2.04], [1.923, 1.923, 2.04], [5.77, 5.77, 2.04], [5.77, 1.923, 2.04], [1.923, 7.693, 3.4], [1.923, 3.846, 3.4], [5.77, 7.693, 3.4], [5.77, 3.846, 3.4], [3.846, 3.846, 4.76], [3.846, 0.0, 4.76], [0.0, 3.846, 4.76], [0.0, 0.0, 4.76], [3.822, 5.772, 6.074], [3.865, 1.914, 6.158], [7.669, 5.783, 6.092], [7.706, 1.904, 6.18], [1.909, 5.748, 7.416], [1.961, 1.875, 7.566], [5.729, 5.814, 7.415], [5.771, 1.92, 7.576], [1.989, 7.585, 8.889], [1.928, 3.858, 8.832], [5.719, -0.036, 8.946], [5.8, 3.944, 8.799], [7.706, 7.033, 10.014], [3.866, 4.397, 10.066], [-0.002, 4.179, 10.168], [3.808, 6.86, 10.262], [2.904, 3.306, 11.786], [5.409, 0.458, 11.394], [7.275, 2.475, 11.702], [7.96, 5.757, 11.8], [4.99, 2.654, 11.901], [7.555, 0.228, 12.227], [2.422, 5.43, 12.092], [1.513, 1.79, 12.85], [4.041, 6.999, 12.824], [6.51, 4.326, 12.85], [3.684, 1.464, 13.347], [1.058, 3.982, 13.364], [6.163, 6.512, 13.379], [6.527, 1.784, 14.314], [1.48, 6.973, 14.247], [4.045, 4.377, 14.205], [6.96, 4.735, 15.068], [1.822, 2.201, 15.073], [4.424, 7.353, 15.061], [6.616, 6.942, 15.552], [1.472, 4.399, 15.536], [4.016, 1.85, 15.551], [8.162, 0.826, 16.329], [3.045, 5.957, 16.297], [5.583, 3.397, 16.336], [5.238, 5.595, 16.774], [7.789, 3.029, 16.794], [2.668, 0.459, 16.768], [3.024, 3.418, 17.644], [5.615, 0.835, 17.647], [8.185, 5.968, 17.648], [5.985, 3.785, 18.518], [0.848, 1.218, 18.519], [3.431, 6.345, 18.494], [5.637, 5.98, 18.964], [8.168, 3.418, 18.989], [3.051, 0.854, 18.947], [7.198, -0.164, 19.777], [2.046, 4.982, 19.749], [4.604, 2.425, 19.72], [4.255, 4.637, 20.219], [6.8, 2.026, 20.244], [1.7, 7.181, 20.218]]}, "structure_relaxed_in_r2scan": {"lattice_angstrom": [[7.693, 0.0, 0.0], [0.0, 7.693, 0.0], [-0.272, -0.313, 35.316]], "species": ["Hf", "Hf", "Hf", "Ni", "Ni", "Ni", "Si", "Si", "Si", "Si", "Si", "Si", "Ni", "Ni", "Ni", "Ni", "Ni", "Si", "Si", "Si", "Si", "Si", "Si", "Si", "Si", "Si", "Si", "Si", "Si", "Si", "Si", "Si", "Si", "Si", "Si", "Si", "Si", "Si", "Si", "Si", "Si", "Si", "Si", "Si", "Si", "Si", "Si", "Si", "Si", "Si", "Si", "Si", "Si", "Si", "Si", "Si", "Si", "Si", "Si", "Si", "Si", "Si", "Si", "Si", "Si", "Si", "Si", "Si", "Si", "Si", "Si", "Si", "Si", "Si", "Si", "Si", "Si", "Si", "Si", "Si", "Si", "Ni", "Ni", "Ni", "Ni", "Si", "Si", "Si", "Si", "Si", "Si", "Ni", "Ni", "Ni", "Hf", "Hf", "Hf", "Ni", "Ni", "Ni", "Si", "Si", "Si", "Si", "Si", "Si", "Ni", "Ni", "Ni", "Hf", "Hf", "Hf", "Ni", "Ni", "Ni", "Si", "Si", "Si", "Si", "Si", "Si", "Ni", "Ni", "Ni"], "cartesian_positions_angstrom": [[2.375, 2.75, -14.278], [4.946, 0.208, -14.339], [-0.21, 5.307, -14.184], [2.776, 5.735, -13.351], [5.368, 3.19, -13.405], [0.16, 0.59, -13.299], [-0.215, 2.745, -12.808], [5.008, 5.378, -12.853], [2.345, 0.215, -12.888], [1.417, 4.307, -12.138], [4.006, 1.746, -12.268], [6.472, 7.088, -11.923], [3.581, 3.932, -11.828], [4.218, 7.172, -11.646], [6.033, 1.617, -11.291], [1.785, 2.082, -11.445], [0.88, 6.416, -11.816], [-0.01, 2.878, -10.218], [3.902, 5.413, -10.132], [7.703, 5.297, -10.066], [3.858, 2.669, -10.019], [5.812, 1.947, -8.924], [1.854, 2.001, -8.939], [1.961, 5.761, -8.815], [5.77, 5.685, -8.772], [5.778, 7.696, -7.544], [1.908, 0.049, -7.553], [5.83, 3.797, -7.41], [1.943, 3.85, -7.443], [3.871, 3.827, -6.105], [3.841, 0.019, -6.164], [0.039, 3.838, -6.076], [-0.002, 0.012, -6.152], [3.846, 5.77, -4.76], [3.846, 1.923, -4.76], [0.0, 5.77, -4.76], [0.0, 1.923, -4.76], [5.77, 1.923, -3.4], [5.77, 5.77, -3.4], [1.923, 1.923, -3.4], [1.923, 5.77, -3.4], [5.77, 3.846, -2.04], [5.77, 7.693, -2.04], [1.923, 3.846, -2.04], [1.923, 7.693, -2.04], [0.0, 0.0, -0.68], [0.0, 3.846, -0.68], [3.846, 0.0, -0.68], [3.846, 3.846, -0.68], [0.0, 1.923, 0.68], [0.0, 5.77, 0.68], [3.846, 1.923, 0.68], [3.846, 5.77, 0.68], [1.923, 5.77, 2.04], [1.923, 1.923, 2.04], [5.77, 5.77, 2.04], [5.77, 1.923, 2.04], [1.923, 7.693, 3.4], [1.923, 3.846, 3.4], [5.77, 7.693, 3.4], [5.77, 3.846, 3.4], [3.846, 3.846, 4.76], [3.846, 0.0, 4.76], [0.0, 3.846, 4.76], [0.0, 0.0, 4.76], [3.807, 5.77, 6.067], [3.854, 1.917, 6.158], [7.654, 5.782, 6.1], [7.698, 1.906, 6.176], [1.898, 5.749, 7.418], [1.947, 1.879, 7.563], [5.697, 5.815, 7.413], [5.76, 1.921, 7.568], [1.98, 7.584, 8.892], [1.888, 3.859, 8.844], [5.704, -0.042, 8.93], [5.774, 3.945, 8.799], [7.679, 7.055, 10.01], [3.836, 4.382, 10.083], [-0.045, 4.247, 10.16], [3.77, 6.816, 10.285], [2.974, 3.316, 11.868], [5.448, 0.396, 11.322], [7.314, 2.485, 11.672], [7.969, 5.773, 11.814], [5.05, 2.592, 11.926], [7.568, 0.242, 12.229], [2.43, 5.45, 12.092], [1.513, 1.772, 12.872], [4.041, 6.994, 12.811], [6.53, 4.308, 12.841], [3.686, 1.446, 13.358], [1.062, 3.966, 13.339], [6.151, 6.494, 13.384], [6.543, 1.788, 14.337], [1.474, 6.96, 14.246], [4.053, 4.385, 14.197], [6.971, 4.734, 15.047], [1.838, 2.208, 15.078], [4.432, 7.352, 15.045], [6.627, 6.954, 15.553], [1.485, 4.404, 15.522], [4.042, 1.854, 15.554], [8.182, 0.836, 16.348], [3.062, 5.966, 16.308], [5.607, 3.409, 16.352], [5.266, 5.614, 16.782], [7.822, 3.057, 16.803], [2.698, 0.476, 16.774], [3.053, 3.425, 17.641], [5.629, 0.849, 17.664], [8.198, 5.973, 17.666], [5.999, 3.787, 18.538], [0.851, 1.214, 18.532], [3.437, 6.336, 18.503], [5.649, 5.986, 18.974], [8.193, 3.422, 19.0], [3.065, 0.86, 18.953], [7.21, -0.145, 19.794], [2.075, 4.992, 19.775], [4.629, 2.429, 19.741], [4.276, 4.646, 20.263], [6.828, 2.043, 20.279], [1.716, 7.184, 20.234]]}}], "notes_on_the_results": {"notes": ["in 1 of its 4 cells the two crystals have mixed, so the interface isn't abrupt: the barrier there is that of the mixed layer found, and not of the contact's own crystal and face, and the interface energy includes the heat of that reaction, as far as this thin cell and short search let it go", "the search could add or remove atoms at the chemical potentials given, as if from a reservoir, and the interface energy includes what that gained; had the two crystals been their only source, with pure elements left over, the same cells would give 1.74 J/m², or less if those elements reacted in turn"]}, "run_times": ["structure search with the learned potential PET-MAD, 5 runs (121 to 168 atoms): 660 to 1,091 s each on 16 vCPUs (AMD EPYC).", "r²SCAN relaxation in our DFT code, 4 runs (121 to 163 atoms): 76 to 220 s each on 16 vCPUs (AMD EPYC, Intel Xeon).", "r²SCAN single point in our DFT code (122 atoms): 590 s on 16 vCPUs (AMD EPYC).", "r²SCAN single point in our DFT code, 3 runs (121 to 163 atoms): 109 to 146 s each on 16 vCPUs (AMD EPYC)."]}